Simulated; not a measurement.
{"reaction": "SiEtF3 → SiF3 + Et", "what": "Loss of Et from ethyltrifluorosilane as a radical, in the gas", "ligands": {"Et": "ethyl"}, "about": "Each species is calculated as one uncharged molecule in vacuum, in its lowest form found, whatever its form in a real solid, liquid or vapour. Molecules are chosen to fill series, and some have never been made.", "series": ["Loss of X from SiF3X as a radical, in the gas", "Loss of Et from SiEtZ3 as a radical, in the gas"], "method": {"program": "The DFT code, in Gaussian basis sets, with all electrons and scalar relativity (X2C).", "structures": "Shapes, conformers and spins were searched with the learned potential OrbMol-v2. The lowest few of each spin were then relaxed in PBE0-D3(BJ), which also gave the harmonic vibrations. That used x2c-TZVPPall on C and H, and the energies' basis on other atoms.", "energies": "Single points on those structures, each with a search for lower electronic states, in x2c-TZVPPall (quadruple zeta from K on) with added diffuse functions, and with no counterpoise correction. Open shells are unrestricted, and so is a singlet where that lowers it. Each species has the spin that is lowest in ωB97M-V, which is the main method. ωB97M(2) is a double hybrid.", "CCSD(T)": "On restricted Hartree–Fock orbitals, in x2c-TZVPPall, plus MP2's change on going to x2c-QZVPPall with added diffuse functions. Hf to Hg instead have cc-pwCVTZ-PP and cc-pwCVQZ-PP, with core potentials. The valence is correlated, with any shells just under it, and the rest is frozen. It isn't extrapolated to a complete basis.", "thermal_terms": "An ideal gas at 1 bar, of rigid rotors with PBE0-D3(BJ)'s unscaled harmonic vibrations. The entropy of modes under about 100 cm⁻¹ is damped by Grimme's formula. Only one conformer counts, so entropies and free energies of floppy molecules are rough. All the methods share these terms, and the spin–orbit shift.", "charges_and_bond_orders": "Intrinsic charges and spin populations come from the DFT code's own form of intrinsic atomic orbitals, and bond orders are Wiberg–Mayer indices in similar orbitals.", "spin_orbit_coupling": "Only degenerate radicals' first-order lowering is counted, from their PBE0 orbitals, or for a free atom from the DFT code's built-in PBE atom."}, "check_against_measurements": "On 36 measured main-group bond enthalpies (nearly all to H, halogens or alkyls, and none of them to Ga or In), ωB97M-V is off by a mean of 10 kJ/mol (3.1%), and passes the marks that were set beforehand. Its changes between like molecules are 18% off, and 40 of the 40 clear ones have the right sign. The other methods' mean errors are PBE0-D3(BJ) 4.7% on 39, r²SCAN-D4 5.4% on 39, ωB97M(2) 3.3%, CCSD(T) 3.3% on 38. Cases that the two ωB97M functionals were probably fitted to don't count for those.", "check_of_the_search": "Of 139 random reactions that were searched again, with 2.5 times the effort and other random starts, 0 of 263 species and 2 of 32 saddles came out over 4 kJ/mol lower. The largest fall in a barrier was 41 kJ/mol (13%). The reaction enthalpies moved by a mean of 0.1 kJ/mol (0.04%). That leaves out 1 whose repeat hadn't ended.", "products_less_reactants": {"enthalpy_at_298_K_kJ_per_mol": {"ωB97M-V": 414.8, "PBE0-D3(BJ)": 391.8, "r²SCAN-D4": 375.0, "ωB97M(2)": 411.9, "CCSD(T)": 408.9}, "agreement": "The 5 values agree on its sign. They span 40 kJ/mol, or 10% of ωB97M-V's.", "its_parts_kJ_per_mol": {"ωB97M-V electronic energy": 430.1, "spin–orbit shift": 0.0, "PBE0-D3(BJ) zero-point energy": -19.6, "heating to 298 K": 4.3}, "PBE0-D3(BJ)_entropy_at_298_K_J_per_mol_K": 185, "ωB97M-V_Gibbs_energy_at_1_bar_kJ_per_mol": {"298 K": 359, "500 K": 321, "700 K": 283}, "D3(BJ)_dispersion's_part_of_PBE0's_value_kJ_per_mol": 7.9}, "the_broken_bond_in_PBE0-D3(BJ)": {"ligand": "Et", "distances_Å": {"Si–C": 1.834}, "bond_order": 0.85, "relaxed_force_constant_N_per_m": 323, "ligand's_intrinsic_charge_e": -0.28, "ligand's_Bader_charge_e": -0.65, "electronic_energy_to_part_the_unrelaxed_fragments_kJ_per_mol": 441, "their_relaxation_afterwards_kJ_per_mol": {"the rest": 0, "the ligand": -34}}, "ceilings_on_the_rate": {"method": "A rough ceiling, as no path was searched: the equilibrium constant, times the rate at which the two products would rejoin if every collision of hard spheres 5 Å across did so, and at most kT/h. A barrier to rejoining, a change of spin or the need to line up makes the real rate lower, perhaps by powers of ten. It's the forward rate alone, in the high-pressure limit, so a small molecule at a reactor's pressure can be far slower, and a surface far faster. The rates aren't checked against measurements, and an error of 10 kJ/mol changes one 8-fold at 300 °C. The methods share their entropies, whose error can be tenfold too, and isn't in the spread.", "200 °C": {"log10_of_the_rate_per_s": {"ωB97M-V": -26.1, "PBE0-D3(BJ)": -23.6, "r²SCAN-D4": -21.7, "ωB97M(2)": -25.8, "CCSD(T)": -25.5}, "spread_across_methods_in_powers_of_ten": 4.4, "in_ωB97M-V": {"set_by": "the products' parting", "ΔH_kJ_per_mol": 415, "log10_of_the_prefactor_of_exp(−ΔH/RT)_per_s": 19.7}}, "300 °C": {"log10_of_the_rate_per_s": {"ωB97M-V": -18.1, "PBE0-D3(BJ)": -16.0, "r²SCAN-D4": -14.5, "ωB97M(2)": -17.9, "CCSD(T)": -17.6}, "spread_across_methods_in_powers_of_ten": 3.6, "in_ωB97M-V": {"set_by": "the products' parting", "ΔH_kJ_per_mol": 414, "log10_of_the_prefactor_of_exp(−ΔH/RT)_per_s": 19.6}}, "400 °C": {"log10_of_the_rate_per_s": {"ωB97M-V": -12.5, "PBE0-D3(BJ)": -10.8, "r²SCAN-D4": -9.4, "ωB97M(2)": -12.3, "CCSD(T)": -12.1}, "spread_across_methods_in_powers_of_ten": 3.1, "in_ωB97M-V": {"set_by": "the products' parting", "ΔH_kJ_per_mol": 413, "log10_of_the_prefactor_of_exp(−ΔH/RT)_per_s": 19.5}}}, "species": [{"species": "SiEtF3", "name": "ethyltrifluorosilane", "formula": "C2H5F3Si", "spin": "singlet", "starts_relaxed": {"by the learned potential": 16, "by DFT, until clearly higher": 1}, "in_PBE0-D3(BJ)": {"bonds_to_the_centre": [{"ligand": "Et", "count": 1, "distances_Å": {"Si–C": 1.834}, "bond_order": 0.85, "relaxed_force_constant_N_per_m": 323, "ligand's_intrinsic_charge_e": -0.28}, {"ligand": "F", "count": 3, "distances_Å": {"Si–F": 1.58}, "bond_order": 0.68, "relaxed_force_constant_N_per_m": 563, "ligand's_intrinsic_charge_e": -0.55}], "angles_degrees": {"C–Si–F": [112], "F–Si–F": [107]}, "centre's_charge_e": {"intrinsic": 1.93, "Bader": 3.2}, "dipole_moment_D": 2.58, "highest_filled_level_eV": -9.52, "orbital_gap_eV": 9.19, "zero_point_energy_kJ_per_mol": 197.6, "entropy_at_298_K_J_per_mol_K": 353, "strongest_harmonic_infrared_bands_[cm⁻¹,km/mol]": [[412, 43], [883, 191], [941, 106], [956, 140], [1000, 140]], "atoms_Å": "Si 0.000 0.000 0.000; C 0.778 -0.194 -2.704; C 0.362 -1.016 -1.483; H -0.006 0.505 -2.999; H 0.982 -0.842 -3.557; H 1.680 0.386 -2.506; H -0.529 -1.613 -1.702; H 1.144 -1.732 -1.212; F -1.175 1.024 -0.263; F -0.425 -0.887 1.236; F 1.254 0.851 0.448"}}, {"species": "SiF3", "name": "silicon trifluoride", "formula": "F3Si", "spin": "doublet", "⟨S²⟩_in_ωB97M-V": 0.751, "starts_relaxed": {"by the learned potential": 16, "by DFT, until clearly higher": 3}, "in_PBE0-D3(BJ)": {"bonds_to_the_centre": [{"ligand": "F", "count": 3, "distances_Å": {"Si–F": 1.581}, "bond_order": 0.73, "relaxed_force_constant_N_per_m": 555, "ligand's_intrinsic_charge_e": -0.54}], "angles_degrees": {"F–Si–F": [108]}, "centre's_charge_e": {"intrinsic": 1.63, "Bader": 2.55}, "centre's_intrinsic_spin_population": 0.83, "dipole_moment_D": 1.11, "highest_filled_level_eV": -7.92, "orbital_gap_eV": 4.48, "zero_point_energy_kJ_per_mol": 22.1, "entropy_at_298_K_J_per_mol_K": 283, "strongest_harmonic_infrared_bands_[cm⁻¹,km/mol]": [[282, 20], [399, 58], [826, 75], [954, 371]], "atoms_Å": "Si 0.000 0.000 0.000; F -1.015 0.765 0.940; F -0.079 0.652 -1.438; F 1.459 0.234 0.562"}}, {"species": "Et", "name": "ethyl radical", "formula": "C2H5", "smiles": "[CH2]C", "spin": "doublet", "⟨S²⟩_in_ωB97M-V": 0.753}], "run_times": ["search over shapes, conformers and spins, with the learned potential OrbMol-v2, 3 runs (4 to 11 atoms): 14 to 37 s each on 4 vCPUs (AMD EPYC, Intel Xeon).", "PBE0-D3(BJ) relaxations and vibrations, in the DFT code, 3 runs (4 to 11 atoms): 20 to 70 s each on 4 vCPUs (AMD EPYC).", "single points in four functionals, with PBE0's charges and bond orders, in the DFT code, 3 runs (4 to 11 atoms): 13 to 74 s each on 4 vCPUs (AMD EPYC).", "CCSD(T) in a triple-zeta basis, and MP2 in a quadruple-zeta one, in the DFT code (11 atoms): 43 s on 16 vCPUs (AMD EPYC).", "CCSD(T) in a triple-zeta basis, and MP2 in a quadruple-zeta one, in the DFT code, 2 runs (4 to 7 atoms): 9 to 16 s each on 4 vCPUs (AMD EPYC).", "PBE0-D3(BJ) single points of the two unrelaxed fragments, in the DFT code (4 atoms): 5 s on 4 vCPUs (AMD EPYC)."]}